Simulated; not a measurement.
{"formula": "Ca2Pt3Ga4Si", "space_group": "P-4m2", "property": "optical response and colour of a metal", "method": {"name": "r²SCAN", "program": "dft", "known_error": "In our tests on 21 metals, its reflectance near 633 nm missed the measured one by 4 percentage points in the median, but by 19 to 28 in copper, TiN and AuAl₂, and in an earlier test by 38 in VN."}, "notes": ["The spectrum is that of independent particles, without local fields or spin–orbit coupling. The free electrons' damping isn't calculated, but taken as 0.1 eV. The transitions between bands are smeared by 0.1 eV, and their lifetimes, which would smooth peaks and dips, are left out.", "A reflectance is a flat surface's at normal incidence, and the colour is that of its mirror reflection in daylight. They and ε are means over polarisations. The film is free-standing and has that mean ε, and the sunlight is AM1.5G. The sphere is far smaller than the wavelength, and a value for a range is a mean over photon energy.", "The lowest plasmon is taken as the first energy at which ε₁ rises through zero with an ε₂ under 2, or under 5 if that zero is sharp. The strongest peak of energy loss can lie far higher. Over 8 eV ε₁ often grazes zero, so the plasmon can be many eV wide, and another zero could have counted. Its energy hasn't been tested against measurement."], "values": {"unscreened_plasma_energy_of_free_electrons_eV": 5.18, "least_unscreened_plasma_energy_over_polarisations_eV": 3.12, "polarisation_of_plasmon_and_onset": "across c", "lowest_plasmon_eV": 14.16, "interband_onset_eV": null, "reflectance_percent": {"450 nm": 54, "550 nm": 61, "633 nm": 60, "650 nm": 60}, "permittivity_at_633_nm": {"ε1": -7.0, "ε2": 17}, "interband_ε2": {"0.5 eV": 71, "0.75 eV": 45, "1 eV": 40, "1.25 eV": 26, "1.5 eV": 17, "2 eV": 17, "3 eV": 7.7, "5 eV": 6.7}, "plasmonic_quality_−ε1/ε2_at_633_nm": 0.41, "colour_CIELAB": {"L*": 82, "a*": -3, "b*": 6, "C*": 7}, "sunlight_absorbed_by_an_opaque_piece_percent": 34, "daylight_through_a_10_nm_film_percent": 28, "width_of_hyperbolic_range_eV": 0.0, "absorption_of_a_small_sphere_in_water_um2_per_um3": {"400 to 700 nm": 23, "700 to 1350 nm": 4.7}, "mean_interband_ε2_from_800_to_2500_nm": 38}, "structure": {"cell": {"a": 4.125, "c": 10.906}, "sites": [["Ca", "2g", 0, 0.5, 0.2479], ["Pt", "1a", 0, 0, 0], ["Pt", "2g", 0, 0.5, 0.6341], ["Ga", "1c", 0.5, 0.5, 0.5], ["Ga", "1d", 0, 0, 0.5], ["Ga", "2g", 0, 0.5, 0.8624], ["Si", "1b", 0.5, 0.5, 0]], "relaxed_in": "r²SCAN", "starting_structure": "a calculated one from the Alexandria database"}, "ground_state": {"method": "r²SCAN", "program": "dft", "energy_above_hull_meV_per_atom": 86, "magnetic_order": "none"}, "notes_on_the_results": {"notes": ["The free electrons' plasma energy is 5.18 eV (5.9 across c and 3.1 along c). The plasmon is given for light polarised across c, where the crystal conducts best. That polarisation's ε₁ first rises through zero at 6.02 eV, but with an ε₂ of 4.8 that is too damped to count as a plasmon. With such a loss a zero counts only if its width is under a fifth of its energy, and this one's width is 3.43 eV. The lowest zero that is sharp, or has little loss, is the plasmon at 14.16 eV.", "Up to 8 eV, the mean ε₂ of the transitions between bands has a local peak of 9.3 at 3.7 eV. For light polarised across c, the ε₂ of the transitions between bands is already over 1 at 0.3 eV, the lowest energy that is looked at, so no onset is given. A clear window, in which it stays under 1 just above the plasmon, is looked for only where the plasmon lies under 5 eV.", "At 633 nm, depending on the polarisation, it reflects 57% across c and 65% along c, a contrast of 9 points by the unrounded values.", "The absorption of a small sphere of it in water has no strong, clear peak between 0.5 and 5 eV, but rises to 71 μm² per μm³ by 5 eV. The sphere's plasmon needs ε₁ near −3.5 and a small ε₂.", "From 3.05 eV to 3.87 eV, ε₁ is negative for one polarisation and positive for another, and that is the widest of several such stretches. But to count as hyperbolic it has to be larger in size than ε₂ in both, and no such range is 0.05 eV wide. Within that stretch it comes nearest at 3.59 eV, where ε is −1.2 + 9.0i across c and 1.3 + 9.8i along c."]}, "run_times": {"this_property": ["r²SCAN single point with independent-particle optics (10 atoms, 324 k-points, 162-point k-mesh for the optics, 149 bands, k·p interpolation between the k-points): 1.9 min on 4 vCPUs (AMD EPYC)."]}}